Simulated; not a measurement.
{"formula": "Ba7Fe(BO3)6", "space_group": "R-3", "property": "orbital make-up of the electronic states", "method": {"name": "r²SCAN+U (U = 2.5 eV on Fe), with Löwdin's projections of the states", "program": "our DFT code", "known_error": "In our tests on eleven compounds of Cr to Ni, VASP's U, which acts on other orbitals than our DFT code's, gave the d states 1 to 9 points more of the valence edge, in one made the lowest empty state another band's, and moved the d states' centre up by up to 0.4 eV and the anion's p down by up to 0.6 in the five where those were compared, while another choice of orbitals often changes a share by 10 to 60% of itself."}, "notes": ["Our DFT code projects the states on free atoms' orbitals, made orthogonal by Löwdin's method, and our own script averages over energy, so counts and shares are approximate.", "A shell's centre is the mean energy of the middle 80% of its filled states, over all its element's atoms, and its marks are the means around their 10% and 90% points. Its count includes its share of the bonds, so a formally empty shell has one too.", "What a shell has below the lowest energy that is counted, as in the 2s bands of N, O and F, is left out, so its count can be short.", "Energies are from the Fermi level, and states are counted down to −12 eV, or −17 for Ba 5p. A shell may have gaps between its marks, so its centre is a mean and needn't be a level. Weight in a distant band can pull a mark far out, and the centre too.", "The U lowers the filled states of the shell that it acts on and raises the empty ones, so these figures depend on its size.", "Densities of states are of both spins, and are converged to about 5%, except beside narrow peaks and in dips. Those at the Fermi level are averaged over about 0.1 eV, so beside a steep edge they take in its tail.", "The rest of the states lies in shells that aren't named, such as most elements' outer s, or in no orbital, as between the atoms. Most metals' empty p shells aren't projected on, so their neighbours' counts and shares take in part of that weight.", "The empty d shell of Ba is projected on for the shares, and not for the counts.", "The d shell of Ba is wide enough to take in part of the neighbours' states, so its weight at the Fermi level can be too high.", "These states are calculated without spin–orbit coupling, which would split Ba 5p.", "The remaining notes are on the crystal's structure and ground state.", "r²SCAN+U can choose the wrong magnetic order, or give one to a crystal that really has none."], "caution": "The crystal's structure or ground state is in some doubt; see the notes after the results.", "values": {"filled_shells": {"Ba 5p": {"electrons_per_atom": 5.9, "centre_eV": -10.5, "lower_mark_eV": -10.8, "upper_mark_eV": -9.1}, "Fe 3d": {"electrons_per_atom": 5.6, "centre_eV": -6.06, "lower_mark_eV": -7.5, "upper_mark_eV": -2.2}, "B 2p": {"electrons_per_atom": 1.1, "centre_eV": -3.9, "lower_mark_eV": -6.1, "upper_mark_eV": -3.0}, "O 2p": {"electrons_per_atom": 5.1, "centre_eV": -2.39, "lower_mark_eV": -5.4, "upper_mark_eV": -0.5}}, "states_at_the_fermi_level_per_eV_per_atom": 0.38, "mean_states_per_eV_per_atom_in_ranges_from_the_fermi_level": {"−1.5 to 0 eV": 0.87, "−0.3 to 0 eV": 0.58, "0 to 0.3 eV": 0.1, "0 to 1.5 eV": 0.02}, "shares_at_the_fermi_level_percent": {"O 2p": 92, "Ba 5d": 3, "Fe 3d": 2, "the rest": 3}, "states_at_the_fermi_level_per_eV_per_atom_of_its_element": {"Ba 5d": 0.044, "Fe 3d": 0.29, "B 2p": 0.003, "O 2p": 0.62}}, "structure": {"cell": {"a": 13.056, "c": 9.61}, "sites": [["Ba", "3a", 0, 0, 0], ["Ba", "18f", 0.0425, 0.471, 0.3013], ["Fe", "3b", 0, 0, 0.5], ["B", "18f", 0.059, 0.1914, 0.2531], ["O", "18f", 0.0072, 0.254, 0.2057], ["O", "18f", 0.0367, 0.1479, 0.3893], ["O", "18f", 0.0395, 0.8645, 0.1712]], "relaxed_in": "r²SCAN+U (U = 2.5 eV on Fe)", "starting_structure": "a guess, made by putting other elements into another crystal's structure, and relaxing or resizing it with learned potentials"}, "ground_state": {"method": "r²SCAN+U", "program": "our DFT code", "energy_above_hull_meV_per_atom": 5, "magnetic_order": "ferromagnetic", "kind_of_order_is_decided_in_this_method": false}, "notes_on_the_results": {"notes": ["Within 1.5 eV of the Fermi level the density of states, per eV and atom and averaged over about 0.1 eV, is highest (1.52) at −1.20 eV. It stays above half of that from −1.88 to −0.88 eV, which reaches beyond those 1.5 eV. Within 1.5 eV of the Fermi level it is lowest (0.000) at +1.25 eV.", "The remaining notes are on the crystal's structure and ground state.", "The magnetic order is undecided, since the lowest states are too close to rank with confidence.", "The Fe ions lie on a symmetry axis and, by a rough count from the net moment, may have their d level partly filled. Uniform strains that split it led to no clearly lower state, but no run started from a Jahn–Teller distortion that alternates from ion to ion. So r²SCAN+U could have missed a gap that needs such a distortion, or an order of the orbitals or charges.", "The electrons with a U may settle in several states, and this is the lowest that a search found in this cell.", "The ground state's Fermi level lies less than 0.1 eV below a gap of about 2.4 eV, with 1 hole between them for every 32 atoms. A functional without exact exchange, or a high symmetry, can spread out a carrier that the real crystal traps.", "The crystal comes out as a metal with its U, which suits insulators: a U favours moments, and an order of charges or orbitals that would open a gap can be missed."]}, "run_times": {"this_property": ["Our DFT code, r²SCAN+U single point with density of states, 2 runs (32 atoms, 5×5×5 k-mesh, 9×9×9 k-mesh for the density of states, spin-polarised): 2.9 to 3.5 min each on 16 vCPUs (AMD EPYC).", "Of these, the runs added for the analysis of the shells (methods run: r²SCAN+U) used 47 vCPU-minutes.", "Of these, the runs added for the analysis of the Fermi level (methods run: r²SCAN+U) used 57 vCPU-minutes.", "A calculation may also rest on runs that weren't added for it."]}}